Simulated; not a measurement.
{"formula": "Zr2CoZn", "space_group": "Amm2", "property": "magnetic ground state among collinear orders", "method": {"name": "r²SCAN", "program": "dft", "known_error": "On metals of V to Ni other than oxides and halides in our tests, it told rightly whether a magnet has a net moment or is an antiferromagnet in 82 of 96, made strong magnets' net moments 14% too large on average, and gave moments to 13 of 22 that have no magnetic order. Its competing phases and elements may have used any of our builds. Put on one zero, their energies agreed within 0.13 meV per atom in nine of ten, but about one magnetic run in fifty ended in another state."}, "notes": ["The moments are spins alone, and a site's is that within a sphere whose radius is about 0.4 of its atom's shortest bond.", "A label such as Zr1 counts that element's sites, in the structure's order.", "r²SCAN puts the magnetic metals Cr, Fe and Co too low in energy beside many of their compounds, so one that has been made can seem unstable, most of all where that element is among its competing phases.", "Plain r²SCAN's moments in the antiferromagnetic metals that we tested were about right where the measured ones are large, but 1 to 2 μB too high where those are about 2 μB or less. Plain r²SCAN also gives moments, small or large, to many metals that have no magnetic order."], "caution": "Some of these results are doubtful; see the notes after them.", "values": {"magnetic_order": "antiferromagnetic", "kind_of_order_is_decided_in_this_method": true, "net_moment_μB_per_formula_unit": 0.0, "site_moments_μB": {"Zr1": [0.04, -0.04], "Co": [1.3, -1.3]}, "list_of_orders": [{"order": "the ground state's order (spins opposed in none of the Co–Co pairs at 3.30 Å, all at 4.18 Å and all at 5.38 Å)", "energy_meV_per_magnetic_atom": -17.2}, {"order": "spins opposed in none of the Co–Co pairs at 3.30 Å, all at 4.18 Å and none at 5.38 Å", "energy_meV_per_magnetic_atom": -8.0}, {"order": "spins opposed in none of the Co–Co pairs at 3.30 Å, none at 4.18 Å and all at 5.38 Å", "energy_meV_per_magnetic_atom": -0.6}, {"order": "parallel spins", "energy_meV_per_magnetic_atom": 0}, {"order": "spins opposed in all of the Co–Co pairs at 3.30 Å, none at 4.18 Å and half at 5.38 Å", "energy_meV_per_magnetic_atom": 32}]}, "structure": {"cell": {"a": 4.173, "b": 3.308, "c": 10.246}, "sites": [["Zr", "2a", 0, 0, 0], ["Zr", "2b", 0.5, 0, 0.2906], ["Co", "2a", 0, 0, 0.7296], ["Zn", "2b", 0.5, 0, 0.5714]], "relaxed_in": "r²SCAN", "starting_structure": "a calculated one from the Alexandria database"}, "ground_state": {"method": "r²SCAN", "program": "dft", "energy_above_hull_meV_per_atom": 101}, "notes_on_the_results": {"notes": ["By their coarse meshes of k-points, the list's energies can be several meV off.", "Spins are parallel out to 3.31 Å, and opposed in all of the Co–Co pairs at 4.17 Å and in all at 5.32 Å. The spins form alternating (102) layers, 3.2 Å apart.", "This is the lowest state found from ten collinear starts. The list's distances and energies, per Co, are from rougher runs with fewer k-points, on the structure relaxed from parallel spins. With the two compared states relaxed and with the full k-points, this state lies 17.9 meV per Co below parallel spins. The list leaves out further states, from +25 up."]}}